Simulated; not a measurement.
{"formula": "EuZn2Ge2", "space_group": "I4/mmm", "property": "magnetic moments under pressure", "method": {"name": "r²SCAN, from cells of slightly less and more volume with the shape and atoms relaxed, at 0 K", "program": "dft", "known_error": "In our tests of r²SCAN on three strongly magnetic metals, the net moment's fall with pressure was within 12% of the measured one in two of them, but three times too small in YFe₂, and in 29 crystals whose d ln m/d ln V was 1 or more, another meta-GGA found no magnetic order in half, and typically differed by a factor of two in the rest."}, "notes": ["The remaining notes are on the crystal's structure and ground state.", "A real form can lie above another if it is made at high pressure or temperature. DFT can also misrank two forms, as r²SCAN puts rutile above anatase, and hcp Co above bcc.", "r²SCAN puts Eu's filled 4f levels too high, which narrows the gap of a compound of divalent Eu or closes it, and its volume can be 5% too small.", "r²SCAN can choose the wrong magnetic order in a metal."], "caution": "Some of these results are doubtful; see the notes after them.", "values": {"log_moment_slope_with_log_volume": -0.03, "hydrostatic_bulk_modulus_GPa": 66.6}, "structure": {"cell": {"a": 4.302, "c": 10.554}, "sites": [["Eu", "2a", 0, 0, 0], ["Zn", "4d", 0, 0.5, 0.25], ["Ge", "4e", 0, 0, 0.3812]], "relaxed_in": "r²SCAN", "starting_structure": "a calculated one from the Materials Project"}, "ground_state": {"method": "r²SCAN", "program": "dft", "energy_above_hull_meV_per_atom": 6, "magnetic_order": "ferromagnetic"}, "notes_on_the_results": {"notes": ["With 2% less and more volume (steps of 0.02 in ln V), and the shape and atoms relaxed, in the same magnetic order, the pressure changes by +1.40 and −1.27 GPa, which is a bulk modulus of 66.6 GPa. Each 1% of volume changes a by 0.38% and c by 0.24%.", "The integral of the spin density's size, which is 1.44 μB per atom, changes by +0.07% when squeezed and by −0.06% when stretched, so d ln m/d ln V is −0.03. The net moment changes by +0.004 and −0.004 μB per formula unit.", "Its elastic constants didn't settle whether the structure is mechanically stable, and these results are for it with its symmetry kept.", "The remaining notes are on the crystal's structure and ground state.", "The crystal lies 6 meV per atom above another structure of this formula, one from the Materials Project in space group P4/nmm."]}, "run_times": {"this_property": ["r²SCAN relaxation in a fixed cell, 7 runs (5 atoms, 864 k-points, spin-polarised): from 8 s to 13 s (both of those: 1 step) on 16 vCPUs (AMD EPYC), summing to 74 s."]}}